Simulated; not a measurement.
{"formula": "Ge3N4", "space_group": "P6_3/m", "property": "vacancy", "of": {"defect": "N vacancy", "site": ["N", "6h", 0.3306, 0.3028, 0.25], "charge": 0}, "method": {"name": "r²SCAN supercell, relaxed in a fixed cell", "program": "dft", "known_error": "In 25 pure metals the vacancy's energy was 0.3 eV from the measured one on average and up to 1.1 eV off, and five vacancies other than O's in compounds with a gap were 0.2 to 1.1 eV too low; no alloy or metallic compound was checked, and of magnetic compounds only two oxides, whose O vacancies were 0.3 and 0.9 eV too high."}, "notes": ["It is in a supercell of 84 atoms that repeats every 10.1 Å.", "In the compound the chemical potential of N is at most its element's, and wherever it is lower, the vacancy costs less by as much.", "Only the neutral defect was calculated, though in a crystal with a gap a charged one may cost less.", "An element's sites are numbered in the order in which the structure lists them.", "The remaining notes are on the crystal's structure and ground state.", "The gap in r²SCAN is typically 20 to 30% too narrow, by our tests."], "values": {"formation_energy_with_its_atom_put_in_its_element_eV": 3.08, "the_same_with_no_atom_moved_eV": 3.48, "element_as": "N₂ molecules", "change_of_net_moment_muB": 1.0}, "structure": {"cell": {"a": 8.044, "c": 3.08}, "sites": [["Ge", "6h", 0.1714, 0.4063, 0.25], ["N", "2c", "1/3", "2/3", 0.25], ["N", "6h", 0.3306, 0.3028, 0.25]], "relaxed_in": "r²SCAN", "starting_structure": "a calculated one from the Materials Project"}, "ground_state": {"method": "r²SCAN", "program": "dft", "energy_above_hull_meV_per_atom": 0, "magnetic_order": "none"}, "notes_on_the_results": {"notes": ["Of the sites that DFT relaxed, the cheapest is N2.", "Relaxing moves the nearest atoms: 3 Ge by between 0.20 Å inwards and 0.01 Å outwards.", "The crystal's gap in r²SCAN is 2.67 eV, and the vacancy leaves 1.0 electrons in it, about 1.0 eV above the valence band, and 1.0 empty states in it, about 2.0 eV above the valence band, and 2.0 empty states in it, about 2.4 eV above the valence band.", "A learned potential (PET-OMat) gave DFT its first guesses, and found no other low minimum by pushing the atoms around this vacancy. Also relaxed: N1, 0.22 eV higher (its largest move is N's 0.10 Å and its highest filled level lies about 1.8 eV above the valence band)."]}, "run_times": {"this_property": ["The learned potential PET-OMat, relaxations of a supercell with a vacancy (83 atoms, 2 defect positions): 46 s on 16 vCPUs (AMD EPYC).", "r²SCAN relaxation in a fixed cell, 5 runs (9 k-points): from 30 s (83 atoms, 5 steps) to 2.2 min (83 atoms, spin-polarised, 8 steps) on 16 vCPUs (AMD EPYC), summing to 4.9 min.", "r²SCAN single point, 7 runs (83 atoms, spin-polarised): from 31 s (9 k-points) to 2.5 min (3×3×3 k-mesh) on 16 vCPUs (AMD EPYC), summing to 7.4 min.", "r²SCAN single point, 2 runs (14 atoms): 6 s (54 k-points) and 9 s (162 k-points) on 4 vCPUs (AMD EPYC).", "Together these used 3.5 vCPU-hours.", "Its runs, timed or not, include those on the perfect crystal, but not any shared ones behind its element's energy."]}}